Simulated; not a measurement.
{"formula": "Cr3O5", "space_group": "C2/c", "property": "relaxed structure and formation energy", "method": {"name": "r²SCAN+U (U = 1 eV on Cr)", "program": "dft", "known_error": "On oxides and halides with a U in our tests, it missed measured formation enthalpies by 0.03 eV per atom and volumes by 1% on average. Its competing phases and elements may have used any of our builds. Put on one zero, their energies agreed within 0.13 meV per atom in nine of ten, but about one magnetic run in fifty ended in another state."}, "notes": ["A learned potential took the relaxation's first steps, and DFT finished it. No distortion of lower symmetry was looked for, except any that an order of spins or orbitals brings, so the crystal may be unstable against one.", "The hull is built from a list of measured and predicted phases of these elements, in the same method. Most of those were relaxed by a learned potential and then loosely by DFT, which in a few left the potential's cell as it was.", "The energies of the metals with a U, and of O₂, F₂ and Cl₂, each have a shift that is fitted to measured formation enthalpies.", "A label such as Cr1 counts that element's sites, in the structure's order.", "The formation energy is relative to Cr's fitted energy and O₂'s fitted energy.", "Our list of phases has no other structure of this formula, so none was compared.", "r²SCAN+U can choose the wrong magnetic order, or give one to a crystal that really has none."], "caution": "Some of these results are doubtful; see the notes after them.", "structure": {"cell": {"a": 9.708, "b": 5.009, "c": 6.999, "beta": 111.78}, "sites": [["Cr", "4a", 0, 0, 0], ["Cr", "8f", 0.1263, 0.4934, 0.2145], ["O", "4e", 0, 0.8005, 0.25], ["O", "8f", 0.0821, 0.3408, 0.4459], ["O", "8f", 0.1877, 0.1532, 0.1543]], "relaxed_in": "r²SCAN+U (U = 1 eV on Cr)", "before_relaxation": {"source": "a calculated one from the Open Quantum Materials Database", "space_group": "C2/c", "cell": {"a": 9.819, "b": 5.061, "c": 7.042, "beta": 111.47}, "sites": [["Cr", "4a", 0, 0, 0], ["Cr", "8f", 0.1261, 0.4938, 0.2139], ["O", "4e", 0, 0.8001, 0.25], ["O", "8f", 0.0817, 0.3398, 0.4449], ["O", "8f", 0.1884, 0.1537, 0.1517]]}}, "values": {"formation_energy_eV_per_atom": -2.252, "energy_above_hull_meV_per_atom": 11, "band_gap_eV": 0.0, "states_at_fermi_level_per_eV_per_atom": 0.14, "unenhanced_sommerfeld_coefficient_mJ_per_K2_per_mol_of_atoms": 0.33, "density_g_per_cm3": 4.96, "volume_Å3_per_atom": 9.88, "magnetic_order": "ferromagnetic", "kind_of_order_is_decided_in_this_method": true, "net_moment_μB_per_formula_unit": 8.0, "dimensions_of_bonding": 3, "is_polar": false, "nearest_neighbours_Å": {"Cr–O": 1.87}, "neighbours": {"Cr1": "6 O (2 at 1.90, 2 at 1.98 and 2 at 2.01 Å) [CrO₆ octahedron, angles 82 to 98°]", "Cr2": "6 O at 1.87 to 2.06 Å [CrO₆ octahedron, uneven bonds, angles 79 to 103°]", "O1": "4 Cr (2 at 2.01 and 2 at 2.04 Å)", "O2": "4 Cr (1 at 1.95, 2 at 1.98 and 1 at 2.06 Å)", "O3": "3 Cr (1 at 1.87 and 2 at 1.90 Å)"}, "shortest_distances_of_other_pairs_Å": {"Cr–Cr": 2.68}, "lowest_mixture_of_other_formulas": [{"formula": "Cr2O3", "space_group": "R-3c", "share_of_atoms": 0.625, "formation_energy_eV_per_atom": -2.375, "structure_is_from": "the Materials Project"}, {"formula": "CrO2", "space_group": "P4_2/mnm", "share_of_atoms": 0.375, "formation_energy_eV_per_atom": -2.077, "structure_is_from": "the Materials Project"}], "energy_above_that_mixture_meV_per_atom": 11}, "notes_on_the_results": {"notes": ["The states at the Fermi level are averaged over about 0.1 eV. Its bands overlap so little that this average may be what gives it most of them, so they and the Sommerfeld coefficient are only rough.", "Through its 6 O, Cr1 shares edges with 4 Cr, and corners with 8 Cr (Cr–O–Cr 121 to 136°). Through its 6 O, Cr2 shares a face with 1 Cr, edges with 3 Cr, and corners with 7 Cr (Cr–O–Cr 126 to 136°).", "The relaxed crystal is itself among the listed phases, one built by analogy.", "Occupations of the d shells' natural orbitals, out of 1 for each spin, with U = 1 eV on Cr: Cr1, majority 0.98 × 2, 0.81, 0.37, 0.33 and minority 0.26, 0.24, 0.11, 0.10, 0.08; Cr2, majority 0.97, 0.93, 0.88, 0.35 × 2 and minority 0.25, 0.24, 0.11, 0.10, 0.09.", "The electrons with a U may settle in several states, and this is the lowest that a search found in this cell.", "It has no gap, as the valence and conduction bands overlap, by at least 0.03 eV.", "The crystal comes out as a metal with its U, which suits insulators: a U favours moments, and an order of charges or orbitals that would open a gap can be missed."]}, "run_times": {"relaxation_and_ground_state": ["The learned potential PET-OMat, first guess at the structure, which DFT may not use (16 atoms): 9 s on 4 vCPUs (AMD EPYC).", "r²SCAN+U single point, 13 runs (16 atoms): from 8 s (30 k-points, spin-polarised, light settings) to 19 s (60 k-points, spin-polarised) on 4 vCPUs (AMD EPYC), summing to 2.9 min.", "r²SCAN+U single point, 20 runs (spin-polarised): from 9 s (16 atoms, 192 k-points, light settings) to 45 s (16 atoms, 540 k-points) on 16 vCPUs (AMD EPYC), summing to 6.9 min.", "r²SCAN+U search for the lowest filling of the orbitals, 2 runs (16 atoms, spin-polarised, light settings): 9 s (18 k-points) and 15 s (16 k-points) on 4 vCPUs (AMD EPYC).", "r²SCAN+U relaxation, 5 runs (spin-polarised): from 26 s (16 atoms, 240 k-points, 6 steps) to 59 s (16 atoms, 240 k-points, 8 steps) on 16 vCPUs (AMD EPYC), summing to 3.3 min.", "r²SCAN+U single point with band energies, 4 runs (16 atoms, 540 k-points, spin-polarised): from 22 s (bands at 38 k-points) to 48 s (bands at 430 k-points) on 16 vCPUs (AMD EPYC), summing to 2.0 min.", "Together these used 3.5 vCPU-hours."]}}